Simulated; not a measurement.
{"formula": "ZnAu2F8", "space_group": "P2_1/c", "property": "large polarons", "method": {"name": "r²SCAN, by Fröhlich's model and Feynman's solution of it, from the band masses, the Born charges and the vibrations at Γ", "program": "dft", "known_error": "In our tests on six simple semiconductors and halides, the electrons' coupling lay within 20% of the value that follows from measurements in five (listed by Devreese, arXiv:cond-mat/0004497) and was half of it in CuCl (whose measured phonon we took from memory), and holes, edges of d or f bands and compounds of Pb, Bi or Po weren't tested."}, "notes": ["Spin–orbit coupling is left out. Where an edge is made of the levels of Au, other than s levels, it can change that carrier's mass severalfold, and the other values change with the mass.", "Masses are in electron masses, at the polar phonons' energy from each band edge, and α is the Fröhlich coupling. The model leaves out short-range forces, which can trap a carrier whatever its α.", "Here k is in the reciprocal vectors of the cell that is given.", "The remaining notes are on the crystal's structure and ground state.", "In our tests on compounds of Rh, Ir, Pd, Pt or Au with oxygen or a halogen, the gap in r²SCAN was typically 30 to 50% narrower than HSE06's, which may itself be too wide."], "caution": "The crystal's structure or ground state is in some doubt; see the notes after the results.", "structure": {"cell": {"a": 5.517, "b": 5.509, "c": 10.777, "beta": 109.73}, "sites": [["Zn", "2a", 0, 0, 0], ["Au", "4e", 0.3673, 0.2057, 0.3367], ["F", "4e", 0.0674, 0.1004, 0.1914], ["F", "4e", 0.1657, 0.2052, 0.4561], ["F", "4e", 0.329, 0.6902, 0.5199], ["F", "4e", 0.4357, 0.7006, 0.2783]], "relaxed_in": "r²SCAN", "starting_structure": "a measured one from the Crystallography Open Database"}, "values": {"electron_frohlich_coupling": 4.69, "electron_polaron_binding_meV": 176, "electron_polaron_mass_m_e": null, "hole_frohlich_coupling": 7.13, "hole_polaron_binding_meV": null, "hole_polaron_mass_m_e": null, "mean_longitudinal_polar_phonon_meV": 36}, "ground_state": {"method": "r²SCAN", "program": "dft", "energy_above_hull_meV_per_atom": 0, "magnetic_order": "none"}, "notes_on_the_results": {"notes": ["ε∞ is 2.85 and ε₀ is 5.11, and 1/ε∞ − 1/ε₀, as a mean over directions, is 0.154. The longitudinal polar modes that screen most lie between 10 and 79 meV. One mean stands for them only roughly.", "Electrons, at the zone-boundary point k = (0.5, 0, 0): the conductivity mass is 1.6, and α uses ⟨√m⟩² = 2.1. Summed over the polar modes, α is 4.69, and with a mean phonon of 35 meV the length √(ħ/2mω) is 7.2 Å. The polaron is bound by 176 meV, and its mass is 8.6. With the band's anisotropy, the coupling adds to the polaron's mass, to first order, as α = 6.26 would in a round band. By direction and band, the masses run from about 0.83 to 20 or more, so one mass stands for them only roughly. The polaron's mass counts as no value, since at so strong a coupling it rises steeply with any error in α, and the carrier may trap itself.", "Holes, at the zone-boundary point k = (0, 0.5, 0.5): the conductivity mass is 4.5, and α uses ⟨√m⟩² = 5.0, over 2 bands. Summed over the polar modes, α is 7.13, and with a mean phonon of 36 meV the length √(ħ/2mω) is 4.6 Å. The polaron is bound by 301 meV, and its mass is 130. With the band's anisotropy, the coupling adds to the polaron's mass, to first order, as α = 9.85 would in a round band. The bands' mixing, which is left out, would make the polaron heavier. By direction and band, the masses run from about 1.7 to 36 or more, so one mass stands for them only roughly. The polaron's binding and mass count as no value, since so strongly coupled a carrier may well trap itself and hop, which a large polaron's model doesn't describe. Many carriers would lie further from the edge than the band was followed, so the conductivity mass and the polaron's mass are rough. Another valley at the zone-boundary point k = (0.5, 0, 0), 0.10 eV further from the gap, is left out.", "Each band within 0.12 eV of an edge is calculated out to 0.4 Å⁻¹ from it, and interpolated smoothly between the calculated directions. The conductivity mass is from the carriers' mean squared speed in those bands, by Boltzmann's weights. Their kT is set to two fifths of the phonons' energy, so that a parabolic band's current would be carried at that energy.", "For the coupling and the range of masses, a band is taken as a parabola in each direction, which understates α and the polaron's mass where it flattens further out. Where it doesn't reach the phonons' energy, the parabola is fitted where it comes nearest to that, and is rough. In the coupling, a split-off band counts by its Boltzmann factor at 300 K, or is left out if it's over 0.04 eV away and flat in some direction. A polaron's mass is the conductivity mass times the factor that Feynman's whole solution gives for the ellipsoid that best fits its band.", "The remaining notes are on the crystal's structure and ground state.", "Learned potentials relaxed some other structures of this formula and put them higher, and DFT didn't calculate them, so one may still be lower."]}, "run_times": {"this_property": ["r²SCAN DFPT Γ-point phonons, permittivity and Born charges with their ground state (22 atoms, 48 k-points, further k-points of its own for the field's response): 1.8 min on 16 vCPUs (AMD EPYC).", "r²SCAN single point with band energies, 2 runs (22 atoms, 36 k-points, bands at 105 k-points): 16 s each on 16 vCPUs (AMD EPYC).", "r²SCAN single point with band energies, 2 runs (22 atoms, 36 k-points, bands at 5 k-points): 17 s each on 4 vCPUs (AMD EPYC).", "Together these used 39 vCPU-minutes."]}}